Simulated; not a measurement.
{"material": "amorphous Hf₅₁Al₄₉ oxynitride with 34% N", "family": "amorphous high-κ oxides", "design": {"base": "Al", "second": "Hf", "second_percent": 51, "third": null, "third_percent": 0, "fourth": null, "fourth_percent": 0, "nitrogen": 34}, "nominal_atomic_percent": {"Al": 19.6, "Hf": 20.4, "N": 20.4, "O": 39.6}, "method": "One cell of this glass, which learned potentials quenched from the melt and DFT then relaxed. One cell's values scatter about the glass's. Springs kept the hot anions from pairing. So fast a quench leaves more disorder than a real glass has, and the composition may really crystallise or unmix. VASP then calculated the cells in r²SCAN+rVV10 at one k-point, without spin. A cell counts as relaxed if no force is over 0.15 eV/Å. A learned potential proposes how the ions follow a strain or a field, and directions in which it slides are pinned. That can leave one cell's modulus a fifth too high. The moduli are Voigt's averages, an upper bound. Neighbours are counted within 1.32 times the cation's usual distance to its three nearest anions, and their means are over the cations. The mean bond length averages each kind of bond's median. The formation energy is from the elements' crystals and molecules, whose runs had their own cutoff and k-meshes, with no correction. The electrons' responses are plain r²SCAN's. The spectrum is of independent electrons on a finer mesh, with the empty bands raised by HSE06's shift. Tauc's line is fitted where α is 30,000 to 200,000 per cm, and no gap is given where it ends well below the cells' lowest transitions. The index is at 633 nm, from ε∞ in a finite field, with that spectrum's dispersion.", "check_against_measurements": {"summary": "Against measurements on dense films and bulk glasses of oxides and oxynitrides, this method's mean error, and its root-mean-square error in a change, were: density 1% low and 5% (45 cases); Young's modulus 18% low and 21% (29 cases); index 1% high and 3% (34 cases); dielectric constant κ 3% low and 37% (76 cases); Tauc gap 13% low and 23% (31 cases, and 1 with no value). Over amorphous materials of all sorts, they were 1% high and 2% for 50 bond lengths, and 1% high and 13% for 53 coordination numbers. No formation energy or thermal conductivity was compared.", "properties": {"density": {"bar": "met", "least_change_taken_as_resolved": "12%"}, "Young's modulus": {"bar": "missed, with an error in a change of 21% (23% among films), against a bar of 11% and 64% for predicting no change", "least_change_taken_as_resolved": "26%"}, "refractive index": {"bar": "missed, with an error in a change of 4.1% among films, against a bar of 3.5% and 19% for predicting no change", "least_change_taken_as_resolved": "7%"}, "dielectric constant κ": {"bar": "missed, with an error in a change of 37% (45% among films), against a bar of 15% and 90% for predicting no change", "least_change_taken_as_resolved": "57%"}, "Tauc gap": {"bar": "missed, with an error in a change of 23%, against a bar of 9% and 39% for predicting no change", "least_change_taken_as_resolved": "26%"}, "mean bond length": {"bar": "missed, with an error in a change of 2.7% among films, against a bar of 2% and 22% for predicting no change", "least_change_taken_as_resolved": "4%"}, "mean coordination number": {"bar": "missed, with an error in a change of 13% (15% among films), against a bar of 10% and 69% for predicting no change", "least_change_taken_as_resolved": "17%"}}}, "atoms_in_the_cell": {"Al": 20, "Hf": 20, "N": 20, "O": 40}, "density_g_per_cm3": 7.07, "youngs_modulus_gpa": 161.336, "mean_coordination": 5.175, "mean_bond_length_angstrom": 2.006, "formation_energy_ev_per_atom": -2.77, "bulk_modulus_gpa": 144.279, "shear_modulus_gpa": 61.408, "failures": [], "structure_from_the_learned_potential": {"cubic_cell_side_angstrom": 10.586, "positions_angstrom": {"Al": [[7.282, 0.599, 0.892], [7.835, 5.493, 3.832], [9.958, 0.432, 5.272], [10.121, 3.529, 6.238], [6.821, 9.48, 2.747], [1.511, 5.164, 3.939], [6.443, 9.466, 9.198], [8.631, 3.994, 9.984], [7.317, 3.691, 1.764], [1.933, 3.316, 8.708], [7.852, 2.342, 4.621], [5.688, 6.358, 6.468], [7.579, 4.475, 6.508], [10.388, 8.948, 8.344], [1.506, 8.3, 0.821], [0.62, 6.078, 9.47], [10.403, 6.438, 6.593], [9.131, 8.802, 0.243], [4.427, 2.353, 1.096], [9.708, 2.3, 1.594]], "Hf": [[3.008, 10.52, 8.824], [8.34, 8.315, 5.41], [2.414, 10.001, 5.792], [4.411, 9.691, 1.064], [4.784, 4.515, 3.775], [4.943, 1.27, 3.649], [2.692, 6.818, 6.206], [1.883, 2.33, 3.856], [3.649, 7.353, 9.065], [0.219, 7.84, 3.583], [4.468, 2.303, 6.584], [3.628, 7.748, 3.369], [8.125, 6.844, 8.502], [5.973, 6.664, 1.131], [2.756, 5.192, 1.014], [5.502, 9.461, 5.885], [1.702, 0.941, 0.798], [7.585, 1.431, 7.765], [10.492, 1.205, 8.769], [5.232, 4.46, 8.935]], "N": [[3.839, 0.495, 7.073], [8.36, 2.845, 6.294], [4.297, 5.932, 2.254], [2.055, 8.306, 4.764], [5.521, 3.132, 2.411], [9.469, 7.87, 7.177], [1.858, 1.626, 9.403], [6.4, 5.169, 5.111], [3.756, 2.819, 4.708], [6.959, 9.531, 4.544], [4.196, 6.036, 7.563], [7.44, 8.017, 10.005], [2.15, 6.875, 10.43], [5.528, 8.282, 2.21], [8.929, 6.945, 4.069], [4.059, 10.203, 4.523], [4.636, 9.089, 9.636], [2.759, 9.021, 2.006], [6.818, 5.356, 7.901], [5.812, 0.355, 1.99]], "O": [[9.49, 10.017, 9.44], [2.097, 4.046, 2.624], [4.886, 6.124, 10.123], [9.292, 3.926, 1.038], [3.515, 3.485, 7.92], [8.122, 9.716, 1.497], [1.069, 10.131, 7.786], [9.295, 5.129, 6.445], [0.752, 6.267, 5.148], [0.552, 2.975, 7.572], [0.591, 1.74, 2.418], [3.176, 1.59, 2.28], [5.989, 2.711, 7.9], [3.139, 5.546, 4.675], [8.12, 3.738, 3.542], [10.363, 1.359, 0.231], [9.431, 5.417, 9.263], [1.416, 4.494, 9.914], [1.69, 9.761, 10.371], [6.922, 0.502, 9.789], [6.6, 10.183, 7.516], [7.195, 5.545, 2.175], [4.654, 7.577, 5.362], [3.935, 3.734, 0.1], [1.13, 0.876, 5.147], [7.984, 1.977, 1.59], [10.459, 8.452, 1.595], [3.905, 0.908, 0.048], [9.02, 1.217, 4.09], [9.364, 0.541, 6.978], [10.009, 9.332, 4.774], [8.8, 2.468, 9.03], [6.884, 4.114, 10.479], [6.201, 1.696, 5.215], [0.665, 3.707, 4.797], [2.968, 8.541, 7.453], [1.528, 6.494, 2.655], [1.199, 6.276, 7.703], [6.791, 7.747, 6.766], [10.342, 7.726, 9.693]]}}, "structure_relaxed_by_dft": {"cubic_cell_side_angstrom": 10.571, "positions_angstrom": {"Al": [[7.29, 0.611, 0.886], [7.827, 5.483, 3.861], [9.948, 0.442, 5.256], [10.11, 3.528, 6.235], [6.822, 9.468, 2.733], [1.515, 5.163, 3.919], [6.431, 9.451, 9.178], [8.62, 3.995, 9.993], [7.307, 3.697, 1.791], [1.939, 3.298, 8.704], [7.838, 2.337, 4.628], [5.687, 6.354, 6.478], [7.553, 4.456, 6.532], [10.381, 8.947, 8.322], [1.499, 8.3, 0.814], [0.612, 6.06, 9.459], [10.384, 6.426, 6.566], [9.113, 8.791, 0.228], [4.431, 2.325, 1.107], [9.714, 2.296, 1.591]], "Hf": [[3.017, 10.506, 8.799], [8.333, 8.334, 5.399], [2.368, 9.974, 5.786], [4.417, 9.679, 1.038], [4.792, 4.504, 3.768], [4.938, 1.217, 3.653], [2.676, 6.782, 6.188], [1.886, 2.344, 3.852], [3.601, 7.341, 9.044], [0.227, 7.826, 3.568], [4.477, 2.296, 6.573], [3.656, 7.793, 3.376], [8.136, 6.849, 8.487], [5.971, 6.634, 1.114], [2.791, 5.203, 1.002], [5.474, 9.44, 5.896], [1.717, 0.905, 0.808], [7.582, 1.423, 7.766], [10.474, 1.211, 8.769], [5.199, 4.456, 8.923]], "N": [[3.867, 0.462, 7.021], [8.354, 2.835, 6.3], [4.303, 5.958, 2.276], [2.051, 8.28, 4.75], [5.516, 3.123, 2.415], [9.473, 7.873, 7.147], [1.863, 1.612, 9.399], [6.39, 5.164, 5.128], [3.771, 2.797, 4.703], [6.924, 9.537, 4.536], [4.197, 6.035, 7.567], [7.402, 7.995, 10.003], [2.105, 6.869, 10.421], [5.533, 8.278, 2.17], [8.915, 6.954, 4.073], [4.042, 10.121, 4.492], [4.621, 9.066, 9.598], [2.748, 9.045, 1.981], [6.802, 5.371, 7.913], [5.819, 0.366, 1.977]], "O": [[9.456, 10.007, 9.407], [2.137, 4.049, 2.619], [4.756, 6.079, 10.167], [9.306, 3.932, 1.048], [3.519, 3.47, 7.916], [8.119, 9.709, 1.484], [1.067, 10.143, 7.751], [9.271, 5.122, 6.437], [0.754, 6.271, 5.125], [0.553, 2.973, 7.569], [0.61, 1.743, 2.416], [3.187, 1.575, 2.297], [6.01, 2.744, 7.866], [3.131, 5.508, 4.676], [8.108, 3.736, 3.557], [10.36, 1.325, 0.242], [9.422, 5.391, 9.246], [1.435, 4.488, 9.896], [1.685, 9.721, 10.305], [6.891, 0.503, 9.78], [6.596, 10.17, 7.506], [7.167, 5.549, 2.214], [4.645, 7.55, 5.364], [3.937, 3.688, 0.103], [1.126, 0.886, 5.131], [7.98, 1.997, 1.57], [10.444, 8.451, 1.578], [3.886, 0.895, 0.049], [9.002, 1.219, 4.073], [9.337, 0.538, 6.953], [10.013, 9.328, 4.76], [8.774, 2.468, 9.046], [6.881, 4.177, 10.495], [6.19, 1.693, 5.218], [0.667, 3.719, 4.791], [2.941, 8.528, 7.431], [1.516, 6.479, 2.633], [1.194, 6.255, 7.686], [6.794, 7.748, 6.768], [10.271, 7.702, 9.652]]}}, "run_times": ["melt and quench on the learned potential PET-MAD-S 1.6 (with VASP's single points, to correct its pressure), 6 runs (100 atoms): 6,760 to 11,207 s each on 4 vCPUs (AMD EPYC).", "r²SCAN+rVV10 relaxation in VASP, 6 runs (100 atoms): 400 to 798 s each on 16 vCPUs (AMD EPYC, Intel Xeon).", "r²SCAN response to a field in VASP, 4 runs (100 atoms): 797 to 1,443 s each on 16 vCPUs (AMD EPYC, Intel Xeon).", "r²SCAN+rVV10 force constants in VASP, 4 runs (100 atoms): 511 to 1,308 s each on 16 vCPUs (AMD EPYC, Intel Xeon).", "r²SCAN+rVV10 elastic constants in VASP, 6 runs (100 atoms): 681 to 1,191 s each on 16 vCPUs (AMD EPYC, Intel Xeon).", "HSE06 levels in VASP, 4 runs (100 atoms): 143 to 218 s each on 16 vCPUs (AMD EPYC, Intel Xeon).", "r²SCAN optical spectrum in VASP, 4 runs (100 atoms): 547 to 796 s each on 16 vCPUs (AMD EPYC)."]}